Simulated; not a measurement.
{"formula": "Ba2Sb3", "space_group": "P2_1/c", "property": "spin–orbit splittings at the band edges", "method": {"name": "r²SCAN with spin–orbit coupling", "program": "dft", "known_error": "In our tests on 11 semiconductors with no atom heavier than tellurium, r²SCAN's split-off energies were typically 5% under the measured ones (in Carrier and Wei, arXiv:cond-mat/0403409), while its gaps are usually too narrow, and its spin splittings have had only one test against measurement (Sakano et al., arXiv:1205.3005)."}, "notes": ["The bands, and so the gap, were made self-consistent with spin–orbit coupling, with no atom moved.", "The crystal has an inversion, which with time reversal keeps every level twofold, so no band's spins are split.", "Coordinates of k are in the reciprocal axes of the conventional cell.", "The remaining notes are on the crystal's structure and ground state.", "Without spin–orbit coupling, a narrow gap in r²SCAN+rVV10 of a compound of Sb, Te, Hg or Tl can be too wide as well as too narrow."], "caution": "The crystal's structure or ground state is in some doubt; see the notes after the results.", "structure": {"cell": {"a": 6.969, "b": 13.516, "c": 15.881, "beta": 90.25}, "sites": [["Ba", "4e", 0.024, 0.2273, 0.2387], ["Ba", "4e", 0.2478, 0.6229, 0.0077], ["Ba", "4e", 0.2514, 0.126, 0.9922], ["Ba", "4e", 0.4731, 0.5246, 0.2446], ["Sb", "4e", 0.0007, 0.0205, 0.6683], ["Sb", "4e", 0.1024, 0.5484, 0.6581], ["Sb", "4e", 0.2416, 0.1162, 0.4197], ["Sb", "4e", 0.2599, 0.6336, 0.4287], ["Sb", "4e", 0.411, 0.7056, 0.6652], ["Sb", "4e", 0.4935, 0.2295, 0.6593]], "relaxed_in": "r²SCAN+rVV10", "starting_structure": "a calculated one from the Materials Project"}, "values": {"r²SCAN_gap_without_the_coupling_eV": 0.54, "r²SCAN_gap_with_the_coupling_eV": 0.51, "valence_top_at": "near k = (0.38, 0.17, 0)", "conduction_bottom_at": "near k = (0.19, 0, 0.44)", "valence_spin_splitting_meV": 0, "valence_spin_splitting_coefficient_α_eV_Å": 0, "conduction_spin_splitting_meV": 0, "conduction_spin_splitting_coefficient_α_eV_Å": 0}, "ground_state": {"method": "r²SCAN+rVV10", "program": "dft", "energy_above_hull_meV_per_atom": 0, "magnetic_order": "none"}, "notes_on_the_results": {"notes": ["Without the coupling, neither edge is a threefold level that lies clear of the other bands, so no split-off energy is given.", "The remaining notes are on the crystal's structure and ground state.", "Learned potentials relaxed some other structures of this formula and put them higher, and DFT didn't calculate them, so one may still be lower."]}, "run_times": {"this_property": ["r²SCAN single point (40 atoms, 8 k-points): 30 s on 4 vCPUs (AMD EPYC 9R45).", "r²SCAN single point (40 atoms, 36 k-points): 3 s on one H100 GPU.", "r²SCAN single point with band energies (40 atoms, 16 k-points, bands at 68 k-points): 2.0 min on 16 vCPUs (AMD EPYC).", "r²SCAN single point with band energies, 3 runs (40 atoms, 16 k-points): from 3 s (bands at 15 k-points) to 4 s (bands at 40 k-points) on one H100 GPU, summing to 11 s.", "r²SCAN+SOC single point with band energies (40 atoms, 12 k-points, with a search for the band edges over many further k-points): 2.5 min on 16 vCPUs (AMD EPYC).", "Together these used 75 vCPU-minutes and 15 s of an H100."]}}